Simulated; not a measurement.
{"formula": "VSi2O6", "space_group": "C2/c", "property": "Bader charges", "method": {"name": "r²SCAN+U (U = 1 eV on V), with Bader's analysis of the density", "program": "our DFT code", "known_error": "In our tests on over 100 crystals, our DFT code's and VASP's mean charges of an element differed by 0.01 e in the median, and by about 0.3 e at most, in perchlorates, where our DFT code's match a calculation with all the electrons."}, "notes": ["Sites are numbered by element in the order of the structure's list, and are given only where an element's atoms differ by 0.05 e or more.", "A Bader charge is not an oxidation state: in a salt it's usually smaller, and in an alloy it also counts how the atoms share the space.", "Our own script averages the atoms' charges, and gives any maximum of the density on a bond between two like atoms of a non-metal or metalloid to those atoms.", "The remaining notes are on the crystal's structure and ground state.", "r²SCAN+U can choose the wrong magnetic order, or give one to a crystal that really has none.", "A U can give moments to a compound with one d electron that really has none, as it does the metal SrVO₃, and VO₂, whose ions really pair."], "caution": "The crystal's structure or ground state is in some doubt; see the notes after the results.", "structure": {"cell": {"a": 9.466, "b": 8.678, "c": 5.3, "beta": 110}, "sites": [["V", "4e", 0, 0.1018, 0.25], ["Si", "8f", 0.1999, 0.415, 0.2479], ["O", "8f", 0.1149, 0.0703, 0.6359], ["O", "8f", 0.1366, 0.2407, 0.2214], ["O", "8f", 0.1406, 0.4929, 0.9556]], "relaxed_in": "r²SCAN+U (U = 1 eV on V)", "starting_structure": "a calculated one from the Alexandria database"}, "values": {"mean_charges_e": {"V": 2.29, "Si": 3.35, "O": -1.5}, "charges_of_unlike_sites_e": {"O1": -1.43, "O2": -1.39, "O3": -1.67}, "mean_basin_volumes_Å3": {"V": 6.9, "Si": 2.7, "O": 14.9}}, "ground_state": {"method": "r²SCAN+U", "program": "our DFT code", "energy_above_hull_meV_per_atom": 64, "magnetic_order": "ferromagnetic", "kind_of_order_is_decided_in_this_method": false}, "notes_on_the_results": {"notes": ["The remaining notes are on the crystal's structure and ground state.", "The magnetic order is undecided, since the lowest states are too close to rank with confidence.", "The gap depends on the order: in r²SCAN+U and on the same k-points, another state, with opposed spins and no net moment, has a gap that is 0.06 eV wider."]}, "run_times": {"this_property": ["Our DFT code, r²SCAN+U single point with Bader charges (18 atoms, 256 k-points, spin-polarised): 31 s on 16 vCPUs (AMD EPYC)."]}}